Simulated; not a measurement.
{"film": "amorphous InGaZnO₄ of low density (5.24 g/cm³)", "defect": "one added H", "method": "Plane-wave PAW DFT in VASP 6.6.1, with the potentials In_d, Ga_d_GW, Zn, O and H, at 450 eV, in a periodic amorphous cell of about 72 metal atoms, made self-consistent at the one k-point (¼, ¼, ¼). Each run begins with a rough one in PBEsol, which in a charged cell gives a BRMIX warning, as it starts from neutral atoms. Every run is a single point at a structure that r²SCAN relaxed in our DFT code, in a cell that a learned potential had quenched. A defect's structure is a minimum from a search about one site. It needn't be the lowest there, nor its charge the stable one. The cell has one defect for about 100 O, and a uniform background cancels any charge. Its O are matched to the perfect film's by the least movement, which also names any vacant site, and a distance from the defect is from the nearest of that site and its H. r²SCAN and LAK are meta-GGAs, and HSE06 is a screened hybrid. A shift is a core electron's binding energy, as XPS sees it, less its element's mean in the perfect cell. An initial-state shift has no hole, and is that of the depth of r²SCAN's 1s level, for the metals too. A shift with the hole comes from the cost in total energy of taking an electron from one atom's O 1s, In 3d, Ga 2p or Zn 2p shell and out of the cell, while the valence electrons relax, without spin, and the atoms and the other core electrons are held. That cost less the 1s level's depth is set against its mean over eight O, or two atoms of that metal, drawn at random from the perfect cell, and the difference is added to the initial-state shift. A defect's cell is aligned with the perfect one on the levels of the half of the atoms that lie furthest from the defect. The atoms described are any hydroxyl's O, the nearest metal to any H on metal and, where electrons are trapped, the nearby metal or pair of metals whose spheres gain most s electrons in r²SCAN. Beside an H, those must also match the metals that hold the electrons in our DFT code. If that leaves no O or no metal, the most changed one is added, which is that within 4 Å whose 1s level the defect moves most, up or down. In, Ga and Zn count as bonded to O within 2.65, 2.35 and 2.5 Å, and to H within 2.45, 2.2 and 2.25, and H to O within 1.3.", "film's_making": "The film is modelled by 8 cubic, periodic and stoichiometric cells of 168 atoms, with no surface and no hydrogen of their own. A learned potential cooled each from a melt, at 10 K/ps from 1,900 to 700 K, in a swollen box that it then released, which left it less dense, with wider voids. r²SCAN relaxed the cells to zero pressure, though a cube keeps a shear stress of about 1 GPa, and aged them: it put a vacancy (neutral, and +2) or a proton at each O, or a hydride beside each metal atom, relaxed, undid that and relaxed again, and kept any form that was over 0.04 eV lower with no O–O or metal–metal bond. A wider search can still find lower ones. A sputtered or ALD film isn't made so, and its structure may differ.", "known_errors": "An initial-state shift can have the wrong sign beside a defect: in our first 450 or so defects, r²SCAN's hole added 0.4 to 1.0 eV at a hydroxyl, and took 0.3 to 1.0 eV from a metal with trapped electrons, 0.2 ± 0.1 from a hydride's metal and 0.1 ± 0.2 from an O beside a vacancy. Beside a charged defect that was alone, with no free carriers, the shifts would be roughly 0.2 eV higher for each positive charge and lower for each negative one, which can be 100% of them, and that isn't added. The few drawn atoms leave the zero of the shifts with a hole unsure by about 0.04 eV, or 8% of a shift of 0.5 eV. In five defects' cells, a cutoff of 600 eV or four k-points moved r²SCAN's shifts by at most 0.01 eV, or 2% of their mean size. Between gases, such shifts were within about 5% of those of PySCF with all electrons, though each metal had only two or three gases. No larger cell was tried, and no second code has repeated a film.", "lab_check": "Against hydroxyls' measured O 1s shifts in eight crystalline hydroxides and oxyhydroxides, r²SCAN's were 14% (0.16 eV) off on average, mostly too small, which passes our bar of 25%. LAK's and HSE06's were 12% off. In amorphous InGaZnO₄, ZnGa₂O₄ and ZnAl₂O₄, seven separations of O 1s from a metal's line, less the same in that metal's own oxide, were 92% (0.23 eV) off in r²SCAN, which misses that bar, though the sources themselves scatter by 0.1 to 0.3 eV. The shifts of metal–metal bonds in GaSe and InSe had the right sign and were 33% too small, but are too few for a test. No shift at a vacancy or a hydride was checked.", "series": "XPS shifts: added H atoms in amorphous InGaZnO₄ of low density (5.24 g/cm³)", "cell": {"name": "cell 2, site 87", "atoms_with_no_defect": "In24 Ga24 Zn24 O96", "side_Å": 13.11, "film's_density_g/cm³": 5.24}, "charge": "−1", "hydrogen_is": "H on metal", "atoms_within_4_Å_of_the_defect_or_described_below,_by_their_numbers_in_this_cell,_xyz_in_Å": "H 168: 0.00 0.00 0.00; Ga 37: 1.46 -0.31 -0.39; O 141: -1.02 1.89 -1.41; O 137: 1.12 -2.32 -0.38; O 93: 2.03 1.66 -0.46; Zn 63: -2.65 0.48 -0.47; Ga 39: 0.21 -2.52 1.24; O 89: -2.07 -0.69 -1.96; O 134: -1.44 -2.54 0.47; Ga 24: 0.51 2.78 -0.91; In 13: -0.98 -2.39 -1.52; O 129: 1.01 -1.47 2.56; O 87: -2.53 1.49 1.24; O 149: 3.10 -0.55 0.54; O 147: 2.55 -0.68 -1.93; O 165: 0.42 3.10 0.96; Zn 57: -1.35 0.66 -3.09; Ga 27: 2.70 -0.69 2.31; Ga 33: 2.44 2.38 1.27; O 109: 2.22 1.10 2.70; O 118: 0.45 1.07 -3.64; O 102: -0.82 1.15 3.62", "about_this_form": ["This form came from a search for H on metal, which usually isn't the lowest at this charge: in r²SCAN a hydroxyl beside a metal–metal bond is often lower."], "atoms": [{"line": "O 1s of atom 129", "is": "the most changed O within 4 Å", "neighbours_(and_how_many_O_each_metal_has)": "Ga at 1.87 Å (4 O), Ga at 1.88 Å (4 O), Zn at 1.99 Å (4 O)", "from_the_defect_Å": 3.12, "in_the_perfect_film": "Ga at 1.87 Å (4 O), Ga at 1.94 Å (5 O), Zn at 1.99 Å (4 O)", "moved_from_there_Å": 0.29, "initial-state_shift_in_r²SCAN_eV": 0.09, "of_which_the_change_from_the_perfect_film_eV": 0.7, "shift_with_the_hole_eV": {"r²SCAN": 0.21, "LAK": 0.22, "HSE06": 0.21}}, {"line": "Ga 2p of atom 37", "is": "the nearest metal to an H on metal", "neighbours": "O at 1.90, 1.92, 2.04 and 2.05 Å; H at 1.55 Å; nearest metal In at 2.93 Å", "from_the_defect_Å": 1.55, "in_the_perfect_film": "O at 1.79, 1.84, 1.85 and 1.87 Å; nearest metal Ga at 2.99 Å", "moved_from_there_Å": 0.24, "initial-state_shift_in_r²SCAN_eV": 0.23, "of_which_the_change_from_the_perfect_film_eV": 0.23, "shift_with_the_hole_eV": {"r²SCAN": 0.1, "LAK": 0.1, "HSE06": 0.07}}], "other_atoms_within_4_Å": {"columns": "the atom (and its neighbours), its distance from the defect in Å, its initial-state shift in r²SCAN, and the change in that from the perfect film, in eV", "rows": ["O 141 (InGaZn2) 2.57 -0.57 -0.12", "O 137 (In2Ga2, was InGa2) 2.61 -0.01 0.02", "O 93 (InGa3, was Ga3) 2.66 0.20 -0.05", "Zn 63 (5 O) 2.73 -0.57 -0.12", "Ga 39 (4 O, was 5 O) 2.81 -0.26 0.31", "O 89 (InZn2, was InGaZn2) 2.93 -0.36 -0.09", "O 134 (InGaZn) 2.95 -0.26 0.55", "Ga 24 (4 O) 2.97 0.01 0.00", "In 13 (5 O) 3.00 0.37 0.41", "O 87 (In2Zn) 3.19 -0.63 -0.16", "O 149 (InGa2) 3.19 -0.08 -0.18", "O 147 (In3Ga, was In2Ga) 3.27 0.51 0.17", "O 165 (InGa2Zn) 3.27 -0.15 0.05", "Zn 57 (4 O) 3.43 0.04 -0.12", "Ga 27 (4 O) 3.62 0.30 0.14", "Ga 33 (5 O) 3.64 0.25 0.15", "O 109 (Ga3) 3.66 0.77 0.30", "O 118 (InGaZn) 3.82 -0.20 -0.09", "O 102 (Ga2Zn) 3.88 -0.16 0.11"]}, "initial-state_shifts_in_r²SCAN_of_the_cell's_96_O": {"mean_change_from_the_perfect_film_of_the_13_within_4_Å_eV": 0.09, "greatest_eV": {"here": 0.88, "at_the_same_sites_in_the_perfect_film": 0.97}, "number_over_+0.8_eV": {"here": 2, "at_the_same_sites_in_the_perfect_film": 1}}, "rough_addition_to_the_shifts_beside_the_defect_if_it_were_alone,_with_no_background_or_free_carriers,_as_a_point_charge_in_the_film's_calculated_static_permittivity_eV": -0.25, "mean_seconds_for_one_hole_on_16_vCPUs,_with_the_last_two_starting_from_r²SCAN's_orbitals": {"the start in PBEsol": 380, "r²SCAN": 526, "LAK": 656, "HSE06": 3402}, "run_times": ["r²SCAN ground state, with core levels and field gradients, in VASP, 2 runs (168 to 169 atoms): 563 to 1,088 s each on 16 vCPUs (AMD EPYC, Intel Xeon).", "single points with a core hole in r²SCAN, then LAK, then HSE06, in VASP, 2 runs (169 atoms): 4,262 to 5,671 s each on 16 vCPUs (AMD EPYC, Intel Xeon).", "LAK ground state, with core levels and field gradients, in VASP (169 atoms): 827 s on 16 vCPUs (AMD EPYC).", "HSE06 ground state, with core levels and field gradients, in VASP (169 atoms): 2,464 s on 16 vCPUs (Intel Xeon)."]}